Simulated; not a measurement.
{"formula": "La4CuNiO8", "space_group": "C2/m", "property": "relaxed structure and formation energy", "method": {"name": "r²SCAN+U (U = 3 eV on Cu and 2.4 eV on Ni)", "program": "dft", "known_error": "On oxides, oxysalts and halides of mono- and divalent Cu in our tests, each left out of the fit of its elements' energies, it missed measured formation enthalpies by 0.02 eV per atom on average. Its competing phases and elements may have used any of our builds. Put on one zero, their energies agreed within 0.13 meV per atom in nine of ten, but about one magnetic run in fifty ended in another state."}, "notes": ["A learned potential took the relaxation's first steps, and DFT finished it. No distortion of lower symmetry was looked for, except any that an order of spins or orbitals brings, so the crystal may be unstable against one.", "The hull is built from a list of measured and predicted phases of these elements, in the same method. Most of those were relaxed by a learned potential and then loosely by DFT, which in a few left the potential's cell as it was.", "The energies of the metals with a U, and of O₂, F₂ and Cl₂, each have a shift that is fitted to measured formation enthalpies.", "A label such as La1 counts that element's sites, in the structure's order.", "The formation energy is relative to double hcp La, Cu's fitted energy, Ni's fitted energy and O₂'s fitted energy.", "Our list of phases has no other structure of this formula, so none was compared.", "The relaxed crystal is itself among the listed phases, one from the Materials Project.", "Its gap is called direct or indirect in the zone of the magnetic cell, which is twice as large as the crystal's primitive cell and folds its bands.", "In our tests on ten oxides and oxychlorides of divalent Cu, the gap in r²SCAN with a U missed measured ones by 0.4 eV on average, and was from 1.0 too narrow to 0.4 too wide.", "r²SCAN+U can choose the wrong magnetic order, or give one to a crystal that really has none.", "Where Cu is beyond divalent, the gap and the moments can be false: r²SCAN with a U gave both to LaCuO₃, whose films are paramagnetic metals (Wang et al., arXiv:2504.07369, 2025)."], "caution": "Some of these results are doubtful; see the notes after them.", "values": {"formation_energy_eV_per_atom": -2.975, "energy_above_hull_meV_per_atom": 21, "band_gap_eV": 1.94, "gap_is_direct": false, "least_direct_gap_eV": 2.15, "density_g_per_cm3": 7.04, "volume_Å3_per_atom": 13.57, "magnetic_order": "antiferromagnetic", "kind_of_order_is_decided_in_this_method": true, "net_moment_μB_per_formula_unit": 0.0, "dimensions_of_bonding": 3, "is_polar": false, "nearest_neighbours_Å": {"Cu–O": 1.89, "Ni–O": 1.93, "La–O": 2.28}, "neighbours": {"La1": "9 O at 2.38 to 2.71 Å", "La2": "9 O at 2.28 to 2.96 Å", "Cu": "6 O (2 at 1.89, 2 at 1.93 and 2 at 2.43 Å) [CuO₆ octahedron, uneven bonds]", "Ni": "6 O (2 at 1.93, 2 at 1.96 and 2 at 2.23 Å) [NiO₆ octahedron, uneven bonds]", "O1": "2 Cu at 1.93 Å (180° apart) and 4 La (2 at 2.60 and 2 at 2.64 Å)", "O2": "2 Ni at 1.93 Å (180° apart) and 4 La (2 at 2.56 and 2 at 2.64 Å)", "O3": "1 Cu at 1.89 Å, 1 Ni at 1.96 Å (Cu–O–Ni 174°) and 4 La (2 at 2.52 and 2 at 2.71 Å)", "O4": "1 Ni at 2.23 Å and 5 La (1 at 2.38, 2 at 2.70 and 2 at 2.81 Å)", "O5": "5 La (1 at 2.28, 2 at 2.65 and 2 at 2.96 Å) and 1 Cu at 2.43 Å"}, "shortest_distances_of_other_pairs_Å": {"La–Ni": 3.2, "La–Cu": 3.23, "La–La": 3.53, "Cu–Ni": 3.84, "Cu–Cu": 3.85, "Ni–Ni": 3.85}, "lowest_mixture_of_other_formulas": [{"formula": "La2CuO4", "space_group": "I4/mmm", "share_of_atoms": 0.5, "formation_energy_eV_per_atom": -2.946, "structure_is_from": "the Materials Project"}, {"formula": "La2O3", "space_group": "P-3m1", "share_of_atoms": 0.357, "formation_energy_eV_per_atom": -3.771, "structure_is_from": "the Materials Project"}, {"formula": "NiO", "space_group": "Fm-3m", "share_of_atoms": 0.143, "formation_energy_eV_per_atom": -1.234, "structure_is_from": "the Materials Project"}], "energy_above_that_mixture_meV_per_atom": 21}, "structure": {"cell": {"a": 13.375, "b": 3.851, "c": 7.687, "beta": 106.27}, "sites": [["La", "4i", 0.3591, 0, 0.6819], ["La", "4i", 0.3662, 0, 0.1879], ["Cu", "2a", 0, 0, 0], ["Ni", "2c", 0, 0, 0.5], ["O", "2b", 0, 0.5, 0], ["O", "2d", 0, 0.5, 0.5], ["O", "4i", 0.0075, 0, 0.7577], ["O", "4i", 0.1737, 0, 0.5742], ["O", "4i", 0.1886, 0, 0.1172]], "relaxed_in": "r²SCAN+U (U = 3 eV on Cu and 2.4 eV on Ni)", "before_relaxation": {"source": "a calculated one from the Alexandria database", "space_group": "C2/m", "cell": {"a": 13.447, "b": 3.884, "c": 7.734, "beta": 105.81}, "sites": [["La", "4i", 0.3555, 0, 0.6822], ["La", "4i", 0.3682, 0, 0.1929], ["Cu", "2a", 0, 0, 0], ["Ni", "2c", 0, 0, 0.5], ["O", "2b", 0, 0.5, 0], ["O", "2d", 0, 0.5, 0.5], ["O", "4i", 0.0145, 0, 0.7626], ["O", "4i", 0.173, 0, 0.5672], ["O", "4i", 0.1926, 0, 0.1346]]}}, "notes_on_the_results": {"notes": ["Through its 9 O, La1 shares faces with 5 La, 2 Cu and 2 Ni, edges with 4 La, and corners with 8 La and 1 Ni. Through its 9 O, La2 shares faces with 5 La, 2 Cu and 2 Ni, edges with 4 La, and corners with 8 La and 1 Cu. Through its 6 O, Cu shares faces with 8 La, and corners with 2 La, 2 Cu (Cu–O–Cu 180°) and 2 Ni. Through its 6 O, Ni shares faces with 8 La, and corners with 2 La, 2 Cu and 2 Ni (Ni–O–Ni 180°).", "Occupations of the d shells' natural orbitals, out of 1 for each spin, with U = 3 eV on Cu and 2.4 eV on Ni: Cu, majority 1.00, 0.99 × 2, 0.98 × 2 and minority 1.00, 0.99 × 2, 0.98, 0.42; Ni, majority 0.99 × 4, 0.97 and minority 0.99 × 3, 0.22, 0.15.", "The electrons with a U may settle in several states, and this is the lowest that a search found in this cell."]}, "run_times": {"relaxation_and_ground_state": ["The learned potential PET-OMat, first guess at the structure, which DFT may not use (14 atoms): 12 s on 4 vCPUs (AMD EPYC).", "r²SCAN+U single point, 3 runs (14 atoms): from 19 s (144 k-points, light settings) to 31 s (60 k-points, spin-polarised) on 4 vCPUs (AMD EPYC), summing to 72 s.", "r²SCAN+U single point, 15 runs (spin-polarised): from 11 s (28 atoms, 18 k-points, light settings) to 51 s (28 atoms, 96 k-points, light settings) on 16 vCPUs (AMD EPYC), summing to 6.2 min.", "r²SCAN+U search for the lowest filling of the orbitals, 2 runs (spin-polarised, light settings): 36 s (28 atoms, 12 k-points) and 1.8 min (14 atoms, 16 k-points) on 4 vCPUs (AMD EPYC).", "r²SCAN+U relaxation, 2 runs (spin-polarised): 37 s (28 atoms, 36 k-points, 5 steps) and 49 s (14 atoms, 225 k-points, 7 steps) on 16 vCPUs (AMD EPYC).", "r²SCAN+U single point with band energies, 2 runs (28 atoms, 120 k-points, spin-polarised): 56 s (bands at 36 k-points) and 89 s (bands at 126 k-points) on 16 vCPUs (AMD EPYC).", "Together these used 2.9 vCPU-hours."]}}